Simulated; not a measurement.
{"formula": "La11Ni4In9", "space_group": "Cmmm", "property": "orbital make-up of the electronic states", "method": {"name": "r²SCAN, with Löwdin's projections of the states", "program": "our DFT code", "known_error": "In our tests on 61 crystals, our DFT code and VASP agreed within 0.05 eV on a centre and 1 point on a share nine times in ten, but another choice of orbitals often changes a share by 10 to 60% of itself, and typically moves a centre by 0.1 eV, or by 0.3 for an early metal's d and 0.7 for a metal's p."}, "notes": ["Our DFT code projects the states on free atoms' orbitals, made orthogonal by Löwdin's method, and our own script averages over energy, so counts and shares are approximate.", "A shell's centre is the mean energy of the middle 80% of its filled states, over all its element's atoms, and its marks are the means around their 10% and 90% points. Its count includes its share of the bonds, so a formally empty shell has one too.", "Energies are from the Fermi level, and states are counted down to −12 eV, or −17 for La 5d, In 5s and In 5p. A shell may have gaps between its marks, so its centre is a mean and needn't be a level. Weight in a distant band can pull a mark far out, and the centre too.", "Densities of states are of both spins, and are converged to about 5%, except beside narrow peaks and in dips. Those at the Fermi level are averaged over about 0.1 eV, so beside a steep edge they take in its tail.", "The rest of the states lies in shells that aren't named, such as most elements' outer s, or in no orbital, as between the atoms. Most metals' empty p shells aren't projected on, so their neighbours' counts and shares take in part of that weight.", "The d shell of La is wide enough to take in part of the neighbours' states, so its weight in the filled states and at the Fermi level can be too high.", "The f shell of La is empty in the free atom, so its count is mixed in from other states, and its weight in the filled states and at the Fermi level depends much on the projection.", "These states are calculated without spin–orbit coupling, which would split In 5p."], "values": {"filled_shells": {"La 5d": {"electrons_per_atom": 2.2, "centre_eV": -1.87, "lower_mark_eV": -5.0, "upper_mark_eV": -0.3}, "La 4f": {"electrons_per_atom": 0.2, "centre_eV": -1.18, "lower_mark_eV": -2.9, "upper_mark_eV": -0.2}, "Ni 3d": {"electrons_per_atom": 8.8, "centre_eV": -1.81, "lower_mark_eV": -2.2, "upper_mark_eV": -1.2}, "In 5s": {"electrons_per_atom": 1.2, "centre_eV": -5.46, "lower_mark_eV": -6.6, "upper_mark_eV": -3.3}, "In 5p": {"electrons_per_atom": 2.0, "centre_eV": -1.63, "lower_mark_eV": -4.1, "upper_mark_eV": -0.4}}, "states_at_the_fermi_level_per_eV_per_atom": 0.61, "mean_states_per_eV_per_atom_in_ranges_from_the_fermi_level": {"−1.5 to 0 eV": 0.83, "−0.3 to 0 eV": 0.71, "0 to 0.3 eV": 0.59, "0 to 1.5 eV": 0.86}, "shares_at_the_fermi_level_percent": {"La 5d": 55, "In 5p": 22, "Ni 3d": 7, "La 4f": 6, "In 5s": 2, "the rest": 8}, "states_at_the_fermi_level_per_eV_per_atom_of_its_element": {"La 5d": 0.74, "La 4f": 0.084, "Ni 3d": 0.26, "In 5s": 0.027, "In 5p": 0.36}}, "structure": {"cell": {"a": 15.075, "b": 22.534, "c": 3.848}, "sites": [["La", "2a", 0, 0, 0], ["La", "4g", 0.3139, 0, 0], ["La", "4i", 0, 0.161, 0], ["La", "4i", 0, 0.3747, 0], ["La", "8p", 0.2476, 0.17, 0], ["Ni", "8q", 0.1569, 0.3977, 0.5], ["In", "2c", 0.5, 0, 0.5], ["In", "8q", 0.1002, 0.2655, 0.5], ["In", "8q", 0.1527, 0.0686, 0.5]], "relaxed_in": "r²SCAN", "starting_structure": "a calculated one from the Materials Project"}, "ground_state": {"method": "r²SCAN", "program": "our DFT code", "energy_above_hull_meV_per_atom": 0, "magnetic_order": "none"}, "notes_on_the_results": {"notes": ["Within 1.5 eV of the Fermi level the density of states, per eV and atom and averaged over about 0.1 eV, is highest (1.50) at the upper end of that range. Within 1.5 eV of the Fermi level it is lowest (0.59) at +0.20 eV."]}, "run_times": {"this_property": ["Our DFT code, r²SCAN single point with density of states (24 atoms, 81 k-points, 612-point k-mesh for the density of states): 2.6 min on 16 vCPUs (AMD EPYC)."]}}